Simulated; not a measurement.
{"formula": "C4H14Cl4CuN2", "space_group": "P2_1/c", "property": "relaxed structure and formation energy", "method": {"name": "r²SCAN+rVV10", "program": "dft", "known_error": "On molecular and organic crystals with hydrogen in our tests, none with a Hubbard U, it put 14 formation energies 0.1 eV per atom below their measured enthalpies, and made volumes 5% too small, on average. Its competing phases and elements may have used any of our builds. Put on one zero, their energies agreed within 0.13 meV per atom in nine of ten, but about one magnetic run in fifty ended in another state."}, "notes": ["The hull is built from a list of measured and predicted phases of these elements, in the same method. Most of those were relaxed by a learned potential and then loosely by DFT, which in a few left the potential's cell as it was.", "In our tests the cohesive energies of 22 transition metals missed by 0.4 eV per atom on average, and a compound carries its elements' errors in proportion.", "The formation energy leaves out zero-point energy, which matters with so much hydrogen, and in our tests those of compounds rich in N–H bonds lay 0.06 to 0.19 eV per atom below their measured enthalpies.", "The cohesive energy is relative to free atoms, and not to free molecules.", "An organic compound can lie far above the hull and still keep, since its bonds change only over high barriers.", "The groups are judged by their atoms' distances, and leave out bonds to metals.", "A label such as H1 counts that element's sites, in the structure's order.", "The formation energy is relative to N₂ molecules, H₂ molecules, fcc Cu, graphite and Cl₂ molecules.", "Our list of phases has no other structure of this formula, so none was compared.", "r²SCAN binds monovalent Cu in halides too weakly against divalent Cu and the metal, by 0.3 to 0.5 eV for each Cu atom in our tests against measurement. So it makes the real CuCl, CuBr and CuI unstable, and halides with less Cu too stable.", "Without a U, the gap in r²SCAN+rVV10 of a compound with moments on an open d shell can be several times too narrow.", "r²SCAN+rVV10 can choose the wrong magnetic order, or give one to a crystal that really has none."], "caution": "Some of these results are doubtful; see the notes after them.", "structure": {"cell": {"a": 9.113, "b": 7.496, "c": 7.492, "beta": 103.67}, "sites": [["N", "4e", 0.2227, 0.0401, 0.566], ["H", "4e", 0.1528, 0.0488, 0.6553], ["H", "4e", 0.1631, 0.5213, 0.9476], ["H", "4e", 0.2451, 0.1707, 0.5364], ["H", "4e", 0.3195, 0.6939, 0.1838], ["H", "4e", 0.4003, 0.6463, 0.892], ["H", "4e", 0.4171, 0.002, 0.7768], ["H", "4e", 0.4495, 0.1832, 0.4159], ["Cu", "2a", 0, 0, 0], ["C", "4e", 0.3608, 0.5651, 0.15], ["C", "4e", 0.4637, 0.5868, 0.0202], ["Cl", "4e", 0.0329, 0.7096, 0.7323], ["Cl", "4e", 0.255, 0.0388, 0.0562]], "relaxed_in": "r²SCAN+rVV10", "before_relaxation": {"source": "a measured one from the Crystallography Open Database", "space_group": "P2_1/c", "cell": {"a": 9.264, "b": 7.593, "c": 7.577, "beta": 103.11}, "sites": [["N", "4e", 0.2262, 0.037, 0.568], ["H", "4e", 0.1692, 0.0457, 0.6493], ["H", "4e", 0.1757, 0.5194, 0.9686], ["H", "4e", 0.2509, 0.1455, 0.5372], ["H", "4e", 0.3338, 0.6831, 0.1831], ["H", "4e", 0.4036, 0.6293, 0.9018], ["H", "4e", 0.4174, 0.0001, 0.7594], ["H", "4e", 0.4572, 0.1696, 0.428], ["Cu", "2a", 0, 0, 0], ["C", "4e", 0.3626, 0.5632, 0.1486], ["C", "4e", 0.4636, 0.5828, 0.0191], ["Cl", "4e", 0.0335, 0.7043, 0.7309], ["Cl", "4e", 0.2503, 0.0435, 0.0532]]}}, "values": {"formation_energy_eV_per_atom": -0.467, "energy_above_hull_meV_per_atom": 46, "cohesive_energy_eV_per_atom": 3.77, "band_gap_eV": 1.22, "gap_is_direct": false, "least_direct_gap_eV": 1.76, "density_g_per_cm3": 1.97, "volume_Å3_per_atom": 9.95, "magnetic_order": "ferromagnetic", "kind_of_order_is_decided_in_this_method": false, "net_moment_μB_per_formula_unit": 1.0, "covalent_groups_of_non_metals_per_formula_unit": {"C4H14N2": 1}, "dimensions_of_bonding": 0, "is_polar": false, "nearest_neighbours_Å": {"N–H": 1.03, "H–C": 1.09, "H–Cl": 2.18, "Cu–Cl": 2.28}, "neighbours": {"N": "3 H at 1.03 Å and 1 C at 1.49 Å", "H1 and H2": "1 N at 1.03 Å, facing 1 Cl at 2.26 to 2.39 Å (N–H···Cl 149 to 167°)", "H3": "1 N at 1.03 Å, facing 1 Cl at 2.18 Å (N–H···Cl 159°)", "H4, H5, H6 and H7": "1 C at 1.09 Å", "Cu": "6 Cl (2 at 2.28, 2 at 2.31 and 2 at 3.02 Å)", "C1": "2 H at 1.09 Å (109° apart), 1 N at 1.49 Å and 1 C at 1.51 Å (N–C–C 112°)", "C2": "2 H at 1.09 Å (107° apart) and 2 C at 1.51 and 1.52 Å (C–C–C 114°)", "Cl1": "1 H at 2.26 Å (bonded to another atom) and 2 Cu at 2.31 and 3.02 Å (Cu–Cl–Cu 167°)", "Cl2": "1 H at 2.18 Å (bonded to another atom) and 1 Cu at 2.28 Å"}, "lowest_mixture_of_other_formulas": [{"formula": "NH4Cl", "space_group": "P-43m", "share_of_atoms": 0.48, "formation_energy_eV_per_atom": -0.706, "structure_is_from": "the Materials Project"}, {"formula": "CH4", "space_group": "I-43m", "share_of_atoms": 0.3, "formation_energy_eV_per_atom": -0.258, "structure_is_from": "the Materials Project"}, {"formula": "CuCl2", "space_group": "C2/m", "share_of_atoms": 0.12, "formation_energy_eV_per_atom": -0.804, "structure_is_from": "the Materials Project"}, {"formula": "C", "share_of_atoms": 0.1}], "energy_above_that_mixture_meV_per_atom": 46}, "measured": ["Measured at 295 K: a = 9.264 Å, b = 7.593 Å, c = 7.577 Å and β = 103.11° (Maris et al., Phase Transitions, 1998; COD 1501631). The relaxed volume is 4.2% smaller. In the measured cell, the relaxed fractional coordinates put every atom but H within 0.06 Å of its measured place, and every H within 0.20 Å. A measured place of H is often rough, above all where it was found with X-rays, which hardly see H and put it too near the atom that it is bonded to.", "Measured: volume 10.38 Å³/atom (295 K, diffraction).", "Measured: volume 11.18 Å³/atom (diffraction)."], "notes_on_the_results": {"notes": ["DFT reaches this structure both by itself and after a learned potential has taken the relaxation's first steps. No distortion of lower symmetry was looked for, except any that an order of spins or orbitals brings, so the crystal may be unstable against one.", "Another state ties with parallel spins, which are shown by convention.", "Through its 6 Cl, Cu shares corners with 4 Cu (Cu–Cl–Cu 167°). That count leaves out N and C.", "The strongest bonds, judged by their lengths, form separate C₄H₁₄N₂ and CuCl₄ groups, and the shortest contact between those is H–H at 1.97 Å. That joins two of one kind of part, and not parts of different kinds. Between atoms other than H it is Cu–Cl at 3.02 Å.", "The relaxed crystal is itself among the listed phases, and the Materials Project or the COD lists a sample in its space group.", "The magnetic order is undecided, since the lowest states are too close to rank with confidence.", "The band gap runs from the top of the valence bands at the zone-boundary point k = (0.5, 0, 0) in the majority spin to the bottom of the conduction bands at a point near k = (0.04, 0.06, −0.41) in the other. The least direct gap within one spin lies at a point near k = (0.02, 0.08, 0.34). Here k is in the reciprocal axes of the conventional cell."]}, "run_times": {"relaxation_and_ground_state": ["The learned potential PET-MAD, first guess at the structure, which DFT may not use (50 atoms): 30 s on 4 vCPUs (AMD EPYC).", "r²SCAN+rVV10 single point, 18 runs: from 4 s (50 atoms, 18 k-points, light settings) to 16 s (100 atoms, 9 k-points, spin-polarised, light settings) on 16 vCPUs, summing to 2.6 min.", "r²SCAN+rVV10 relaxation, 4 runs (spin-polarised): from 13 s (50 atoms, 18 k-points, 7 steps) to 32 s (100 atoms, 40 k-points, 2 steps) on 16 vCPUs (AMD EPYC), summing to 79 s.", "r²SCAN+rVV10 single point with band energies, 3 runs (50 atoms, 80 k-points, spin-polarised): from 27 s (bands at 34 k-points) to 54 s (bands at 86 k-points) on 16 vCPUs (AMD EPYC), summing to 2.1 min.", "Together these used 98 vCPU-minutes."]}}